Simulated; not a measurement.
{"property": "how strain changes a hop's barrier", "host": "rock-salt TiN", "formula": "TiN", "defect": "Au on a site of Ti paired with a vacancy of Ti", "symbol": "Au_Ti–v_Ti", "method": "Plane-wave PAW DFT, in a supercell of 128 sites with 4×4×4 k-points, Methfessel–Paxton smearing of 0.2 eV and the defect's own symmetry, at 0 K and without vibrations, dispersion or spin–orbit coupling. The starts are the lowest form and the highest saddle of the lowest path for long-range travel that a search with elastic bands had found in r²SCAN, without strain and with an older build. That path keeps the vacancy within 4.3 Å of the guest. PBEsol relaxed the atoms to 0.005 eV/Å without strain, and to 0.01 at each strain of the series. The saddle, to twice those forces, came from a minimum-mode search on 2×2×2 k-points that tested its curvature and order once but not its ends, and was mostly followed by relaxations across that mode and our own Newton steps along it. r²SCAN and RPBE each moved the atoms again, without strain. Each method has its own lattice and elastic constants, and its cutoff's middle is 510 eV in PBEsol, 570 eV in r²SCAN and 510 eV in RPBE. Each relaxed cell was searched for lower electronic states of that symmetry. A strained one starts from the unstrained structure and magnetic order, so another form may come lower under strain. Dipoles come from the stress less the perfect supercell's, averaged over the defect's own symmetry.", "known_error": "This kind missed its check against measurements. The main methods missed five measured migration volumes, all small and four of them in metals, by 93% of their mean size on average, and one in its sign. PBEsol came within 15% on average of ten activation volumes of diffusion in Cu, Ag, Au and Al, but those are mostly the vacancy's formation. Five interstitials' anisotropies at rest in bcc metals came within 4% on average, though four were measured only as one range. No compound or saddle's anisotropy was checked. The k-mesh suits the barrier and the migration volume, in which its error mostly cancels, but is coarse for each state's own relaxation volume and dipole. ", "definitions": "Strain and stress are positive in tension. The conventional cell's a lies along x and its b in the plane of x and y, and tensors are listed as xx, yy, zz, yz, xz and xy. The elastic dipole is minus the formation energy's slope in the strain, with the atoms' chemical potentials fixed. The relaxation volume is that energy's slope in the pressure, where 1 Å³ is 6.24 meV/GPa. It's the crystal's change of volume at a fixed number of sites. An atom's listed neighbours are only its nearest, and may leave out bonds that are over about a tenth longer. So these volumes and the series leave out the new site that a vacancy's atom may take elsewhere, which its formation volume and enthalpy would include. The barrier is the saddle's energy over the lowest form's, which needn't lie beside it, and leaves out the defect's formation. The migration dipole is the saddle's less the mean over the lowest form's orientations, and a positive migration volume means that pressure raises the barrier. Under biaxial strain the crystal is a film on the named plane with a free face, and under uniaxial stress a bar along the named direction with free sides, both by linear elasticity. Slopes are for the printed orientation under each equivalent plane or direction. The series takes at each sign the one that lowers the energy most, as if the defect could turn, and does so for the form and the saddle separately, so it gives the easiest copy of this hop, which needn't be enough for long-range travel. The barrier's slopes hold only while a strain splits the lowest form's orientations by less than kT.", "notes": [], "host_crystal": {"space_group": "Fm-3m", "a_b_c_Å": {"PBEsol": [4.204, 4.204, 4.204], "r²SCAN": [4.232, 4.232, 4.232], "RPBE": [4.274, 4.274, 4.274]}, "volume_per_atom_Å3": {"PBEsol": 9.29, "r²SCAN": 9.47, "RPBE": 9.76}, "bulk_modulus_GPa": {"PBEsol": 301, "r²SCAN": 296, "RPBE": 262}, "elastic_constants_in_PBEsol_GPa": {"C11": 644, "C12": 129, "C44": 173}}, "lowest_form": {"structure_in_PBEsol": {"point_group_within_0.04_Å": "mmm", "in_words": "One Au lies between the sites, with 2 N at 1.90 Å. A site of Ti, which in the perfect crystal has 6 neighbours at a mean 2.10 Å, is empty, with 4 N at 2.15 to 2.20 Å and 2 N at 2.42 Å from its middle. A second has the same distances. The host's other largest moves are N by 0.42 Å and N by 0.42 Å.", "nearest_atoms_Å": ["Au 0.00 0.00 0.00", "N 1.35 -1.35 0.00", "N -1.35 1.35 0.00", "N 3.20 1.04 0.00", "N -1.04 -3.20 0.00", "N 1.04 3.20 0.00", "N -3.20 -1.04 0.00", "N 1.07 1.07 2.20", "N -1.07 -1.07 2.20", "N 1.07 1.07 -2.20", "N -1.07 -1.07 -2.20"]}, "Bader_charges_and_volumes_in_PBEsol": "Au +0.30 e and 16.5 Å³; the perfect host's N -1.73 e and 10.8 Å³; the perfect host's Ti +1.73 e and 7.8 Å³", "elastic_dipole_eV": {"PBEsol": [14.6, 14.6, 13.0, 0.0, 0.0, -6.5], "r²SCAN": [14.5, 14.5, 14.4, 0.0, 0.0, -6.4], "RPBE": [13.9, 13.9, 14.4, 0.0, 0.0, -5.6]}, "relaxation_volume_Å3": {"PBEsol": 7.5, "r²SCAN": 7.8, "RPBE": 8.6}}, "saddle": {"structure_in_PBEsol": {"point_group_within_0.04_Å": "m", "in_words": "One Au has 3 N at 2.09 to 2.17 Å, and lies 0.53 Å from a site of Ti, which in the perfect crystal has 6 neighbours at a mean 2.10 Å. One Ti lies between the sites, with 2 N at 1.87 Å and 2 N at 2.04 Å. A site of Ti, which in the perfect crystal has 6 neighbours at a mean 2.10 Å, is empty, with 6 N at 2.07 to 2.40 Å from its middle. A second has the same distances. The host's other largest moves are N by 0.47 Å and Ti by 0.30 Å.", "nearest_atoms_Å": ["Au -1.46 -0.57 -0.57", "Ti 0.85 0.18 0.18", "N 0.56 -1.13 -1.13", "N 0.28 1.44 1.44", "N 2.37 1.16 -0.78", "N 2.37 -0.78 1.16", "N -1.93 -0.88 1.45", "N -1.93 1.45 -0.88", "N 0.30 -3.00 1.23", "N 0.30 1.23 -3.00", "N 0.31 -0.84 3.40", "N 0.31 3.40 -0.84", "Ti 2.61 -1.01 -1.01"]}, "Bader_charges_and_volumes_in_PBEsol": "Au +0.31 e and 15.7 Å³; Ti +1.72 e and 8.4 Å³", "elastic_dipole_eV": {"PBEsol": [20.6, 24.2, 24.2, 11.7, -1.4, -1.4], "r²SCAN": [23.0, 24.6, 24.6, 11.6, -1.8, -1.8], "RPBE": [22.4, 23.7, 23.7, 10.7, -1.5, -1.5]}, "relaxation_volume_Å3": {"PBEsol": 12.3, "r²SCAN": 13.0, "RPBE": 14.2}}, "hop": {"largest_moves_between_its_ends": "Ti by (0.0, 2.2, -2.2) Å and Au by (0.0, -1.1, 1.1) Å", "barrier_eV": {"PBEsol": 4.11, "r²SCAN": 4.02, "RPBE": 3.72}, "migration_dipole_eV": {"PBEsol": [6.5, 10.1, 10.1, 11.7, -1.4, -1.4], "r²SCAN": [8.6, 10.1, 10.1, 11.6, -1.8, -1.8], "RPBE": [8.3, 9.7, 9.7, 10.7, -1.5, -1.5]}, "migration_volume_Å3": {"PBEsol": 4.8, "r²SCAN": 5.2, "RPBE": 5.6}, "slopes_of_the_barrier": {"meV_per_%_of_biaxial_strain": {"(0 0 1), (0 1 0)": {"PBEsol": -126, "r²SCAN": -143, "RPBE": -136}, "(1 0 0)": {"PBEsol": -176, "r²SCAN": -165, "RPBE": -155}}, "meV_per_%_of_strain_under_uniaxial_stress": {"[1 0 0]": {"PBEsol": -31, "r²SCAN": -50, "RPBE": -47}, "[0 1 0], [0 0 1]": {"PBEsol": -73, "r²SCAN": -67, "RPBE": -63}}}, "classical_rates_with_an_assumed_prefactor_of_1e13_per_s": {"at_400_°C": {"log10_of_hops_per_s": {"PBEsol": -17.8, "r²SCAN": -17.1, "RPBE": -14.8}, "factor_at_1_GPa_of_pressure": {"PBEsol": 0.6, "r²SCAN": 0.57, "RPBE": 0.55}, "range_of_the_methods_in_decades": 3.0}}}, "agreement_of_the_methods": "Each of the defect's volumes and slopes has 3 methods. Of the 7 that aren't close to zero, they agree on every sign, and their range is a median 14% of the largest size.", "series_in_PBEsol": {"hydrostatic_pressure": {"volume_change_%": [-1.5, 0.0, 1.5], "pressure_GPa": [4.67, 0.0, -4.36], "lowest_form": {"mean_distance_from_Au_to_its_2_nearest_N_Å": [1.897, 1.904, 1.912], "mean_distance_from_an_empty_site_of_Ti_to_its_neighbours_Å": [2.241, 2.256, 2.272]}, "saddle": {"mean_distance_from_Au_to_its_3_nearest_N_Å": [2.115, 2.12, 2.125], "mean_distance_from_an_empty_site_of_Ti_to_its_neighbours_less_any_that_has_left_its_site_Å": [2.202, 2.218, 2.234]}, "barrier_eV": [4.242, 4.11, 3.974]}, "biaxial_strain_on_(0 0 1)_unless_another_is_named": {"strain_%": [-2.0, -1.0, 0.0, 1.0, 2.0], "stress_GPa": [-16.43, -7.69, 0.0, 6.76, 12.67], "volume_change_per_unit_strain": 1.6, "lowest_form": {"plane": ["(0 1 0)", "(0 1 0)", null, "(0 0 1)", "(0 0 1)"], "mean_distance_from_Au_to_its_2_nearest_N_Å": [1.899, 1.901, 1.904, 1.92, 1.937], "mean_distance_from_an_empty_site_of_Ti_to_its_neighbours_Å": [2.222, 2.239, 2.256, 2.27, 2.285]}, "saddle": {"plane": ["(0 0 1)", "(0 0 1)", null, "(1 0 0)", "(1 0 0)"], "mean_distance_from_Au_to_its_3_nearest_N_Å": [2.116, 2.117, 2.12, 2.128, 2.134], "mean_distance_from_an_empty_site_of_Ti_to_its_neighbours_less_any_that_has_left_its_site_Å": [2.181, 2.2, 2.218, 2.232, 2.246]}, "barrier_eV": [4.257, 4.213, 4.11, 3.92, 3.68]}, "uniaxial_stress_along_[1 0 0]_unless_another_is_named": {"strain_%": [-1.0, 0.0, 1.0], "stress_GPa": [-6.35, 0.0, 5.67], "volume_change_per_unit_strain": 0.67, "lowest_form": {"direction": ["[0 0 1]", null, "[1 0 0]"], "mean_distance_from_Au_to_its_2_nearest_N_Å": [1.908, 1.904, 1.911], "mean_distance_from_an_empty_site_of_Ti_to_its_neighbours_Å": [2.247, 2.256, 2.262]}, "saddle": {"direction": ["[1 0 0]", null, "[0 1 0]"], "mean_distance_from_Au_to_its_3_nearest_N_Å": [2.121, 2.12, 2.124], "mean_distance_from_an_empty_site_of_Ti_to_its_neighbours_less_any_that_has_left_its_site_Å": [2.207, 2.218, 2.224]}, "barrier_eV": [4.131, 4.11, 4.026]}}, "run_times": ["PBEsol relaxation and search for lower states of the perfect supercell, in the DFT code (128 atoms): 54 s on 32 vCPUs (AMD EPYC).", "PBEsol relaxation and search for lower states, in the DFT code (127 atoms): 217 s on 32 vCPUs (AMD EPYC).", "PBEsol relaxations and searches for lower states under strain of the perfect supercell, in the DFT code, 7 runs (128 atoms): 111 to 701 s each on 32 vCPUs (AMD EPYC, Intel Xeon).", "PBEsol relaxations and searches for lower states under strain, in the DFT code, 3 runs (127 atoms): 603 to 3,372 s each on 32 vCPUs (AMD EPYC, AMD EPYC 9755, Intel Xeon).", "PBEsol saddle search, in the DFT code (127 atoms): 856 s on 32 vCPUs (AMD EPYC 9755).", "PBEsol saddle search and search for lower states, in the DFT code (127 atoms): 2,032 s on 32 vCPUs (Intel Xeon).", "PBEsol saddle searches and searches for lower states under strain, in the DFT code, 3 runs (127 atoms): 2,033 to 3,147 s each on 32 vCPUs (AMD EPYC, Intel Xeon).", "r²SCAN relaxation and search for lower states of the perfect supercell, in the DFT code (128 atoms): 100 s on 32 vCPUs (AMD EPYC).", "r²SCAN relaxation and search for lower states, in the DFT code (127 atoms): 475 s on 32 vCPUs (AMD EPYC).", "r²SCAN saddle search and search for lower states, in the DFT code (127 atoms): 761 s on 32 vCPUs (AMD EPYC).", "RPBE relaxation and search for lower states of the perfect supercell, in the DFT code (128 atoms): 62 s on 32 vCPUs (AMD EPYC).", "RPBE relaxation and search for lower states, in the DFT code (127 atoms): 439 s on 32 vCPUs (Intel Xeon).", "RPBE saddle search and search for lower states, in the DFT code (127 atoms): 834 s on 32 vCPUs (AMD EPYC)."]}